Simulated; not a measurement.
{"formula": "WO3", "space_group": "P6_3/mcm", "property": "band gap", "method": {"name": "HSE06, without phonons or spin–orbit coupling, but for the values that name the coupling", "program": "dft", "known_error": "In our tests on 25 oxides of early transition metals to which it gave 2 to 4 eV, HSE06 missed the measured gap, mostly an edge of absorption, by 0.4 eV on average, and was usually too wide."}, "notes": ["The change that spin–orbit coupling makes to the gap is from HSE06 made self-consistent with it."], "caution": "The crystal's structure or ground state is in some doubt; see the notes after the results.", "structure": {"cell": {"a": 7.453, "c": 7.498}, "sites": [["W", "6g", 0.464, 0, 0.25], ["O", "6f", 0.5, 0, 0], ["O", "12j", 0.2076, 0.7841, 0.25]], "relaxed_in": "r²SCAN", "starting_structure": "a calculated one from the Materials Project"}, "values": {"band_gap_eV": 2.39, "gap_type": "direct", "valence_top_at": "Γ", "conduction_bottom_at": "Γ", "least_direct_gap_eV": 2.39, "band_gap_with_spin_orbit_eV": 2.36, "least_direct_gap_with_spin_orbit_eV": 2.36}, "measured": ["Measured on WO3 (monoclinic, P21/c): band gap 2.8 eV.", "Measured on WO3 (P21/c): band gap 2.72 eV.", "Measured on WO3 (phase not stated): band gap 2.7 eV (indirect, approximate).", "Measured on WO3 (P21/c): smallest direct gap 3.5 eV (direct optical gap, photoelectrochemical)."], "ground_state": {"method": "r²SCAN", "program": "dft", "energy_above_hull_meV_per_atom": 15, "band_gap_eV": 1.53, "band_gap_with_spin_orbit_eV": 1.48, "magnetic_order": "none"}, "notes_on_the_results": {"notes": ["The remaining notes are on the crystal's structure and ground state.", "The crystal lies 15 meV per atom above another structure of this formula, a measured one (COD 2106293) in space group P-1."]}, "run_times": {"this_property": ["HSE06 single point with band energies (24 atoms, 3×3×3 k-mesh, bands at 1 k-point): 29 s on 16 vCPUs (AMD EPYC).", "HSE06 single point (24 atoms, 3×3×3 k-mesh): 18 s on 16 vCPUs (AMD EPYC).", "HSE06+SOC single point (24 atoms, 3×3×3 k-mesh): 2.3 min on 16 vCPUs (AMD EPYC).", "Together these used 49 vCPU-minutes."]}}